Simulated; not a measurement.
{"formula": "Sr3Cu2Sc2O5S2", "space_group": "I4/mmm", "property": "dielectric response", "method": {"name": "r²SCAN perturbation theory, at 0 K", "program": "dft", "known_error": "In our tests against measurements, in r²SCAN, electronic permittivities over 5, in transition metals' compounds, were typically 16% too high (12 crystals), and static ones over 40 were from 6 to 130% too high, the largest worst (8, mostly measured at room temperature)."}, "notes": ["Our six compounds of Cu had electronic permittivities 15 to 38% too high.", "The indices and the reflectance, at normal incidence, hold well below the gap and above the vibrations, and the polarisability is by Clausius and Mossotti's relation. A single permittivity is a mean over directions, and the single index and the reflectance follow from the mean electronic permittivity. The principal indices are listed lowest first, and the birefringence is their spread.", "Tensors have x along a and y in the plane of a and b, and a Born tensor is that of the atom at its site's listed position, with a row for each direction of the field. An element's sites are numbered in the structure's order.", "The listed frequencies are harmonic, at Γ and transverse, with each degenerate set given once. Stability away from Γ wasn't calculated.", "The remaining notes are on the crystal's structure and ground state.", "r²SCAN puts Cu's and Ag's filled d levels too high, so such a compound's gap is typically 0.8 to 1.5 eV too narrow, and can close."], "structure": {"cell": {"a": 4.068, "c": 25.936}, "sites": [["Sr", "2a", 0, 0, 0], ["Sr", "4e", 0, 0, 0.1445], ["Cu", "4d", 0, 0.5, 0.25], ["Sc", "4e", 0, 0, 0.4237], ["O", "2b", 0, 0, 0.5], ["O", "8g", 0, 0.5, 0.0864], ["S", "4e", 0, 0, 0.3009]], "relaxed_in": "r²SCAN", "starting_structure": "a measured one from the Crystallography Open Database"}, "values": {"static_permittivity": 45.8, "electronic_permittivity": 5.09, "ionic_permittivity": 40.7, "refractive_index": 2.26, "principal_refractive_indices": [2.167, 2.299, 2.299], "birefringence": 0.132, "reflectance_below_the_gap": 0.149, "electronic_polarisability_Å3_per_formula_unit": 29.6, "static_permittivity_tensor": [[49.8, 0, 0], [0, 49.8, 0], [0, 0, 37.8]], "electronic_permittivity_tensor": [[5.29, 0, 0], [0, 5.29, 0], [0, 0, 4.7]], "born_charges_e": [{"site": "Sr1", "mean": 2.69, "tensor": [[2.52, 0, 0], [0, 2.52, 0], [0, 0, 3.02]]}, {"site": "Sr2", "mean": 2.59, "tensor": [[2.56, 0, 0], [0, 2.56, 0], [0, 0, 2.63]]}, {"site": "Cu", "mean": 0.82, "tensor": [[1.05, 0, 0], [0, 1.05, 0], [0, 0, 0.36]]}, {"site": "Sc", "mean": 4.09, "tensor": [[4.1, 0, 0], [0, 4.1, 0], [0, 0, 4.08]]}, {"site": "O1", "mean": -2.69, "tensor": [[-1.73, 0, 0], [0, -1.73, 0], [0, 0, -4.59]]}, {"site": "O2", "mean": -2.74, "tensor": [[-3.8, 0, 0], [0, -2.13, 0], [0, 0, -2.3]]}, {"site": "S", "mean": -2.02, "tensor": [[-2.18, 0, 0], [0, -2.18, 0], [0, 0, -1.69]]}], "infrared_active_frequencies_cm-1": [37, 65, 68, 112, 155, 161, 176, 188, 232, 318, 360, 545, 745], "permittivity_that_each_adds": [20.9, 2.15, 8.17, 1.14, 1.11, 2.33, 0.4, 0.38, 0.16, 2.25, 0.74, 0.78, 0.21], "other_optical_frequencies_cm-1": [46, 77, 93, 132, 200, 204, 216, 224, 272, 282, 312, 487, 544], "highest_polar_longitudinal_frequency_cm-1": 805}, "ground_state": {"method": "r²SCAN", "program": "dft", "energy_above_hull_meV_per_atom": 46, "magnetic_order": "none"}, "notes_on_the_results": {"notes": ["Of the 40.7 that the ions add to the mean permittivity, 20.9 comes from the vibration at 37 cm⁻¹ (kinetic energy 84% Sr) and 8.17 from that at 68 cm⁻¹ (57% Sr, 26% S and 13% Cu). The polar vibrations' mean frequency, weighted by what each adds and taken over inverse squares, is 47 cm⁻¹.", "The lowest optical vibration's kinetic energy is 84% Sr, and the highest one's 90% O.", "The structure's symmetry forbids piezoelectricity."]}, "run_times": {"this_property": ["r²SCAN DFPT Γ-point phonons, permittivity and Born charges with their ground state (14 atoms, 100 k-points, further k-points of its own for the field's response): 58 s on 16 vCPUs (AMD EPYC)."]}}